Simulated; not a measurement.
{"formula": "Li5PaS5", "space_group": "C2/m", "property": "band gap", "method": {"name": "HSE06, without phonons or spin–orbit coupling, but for the values that name the coupling", "program": "dft", "known_error": "In our three tests on gaps that end in an empty f level, HSE06 without spin–orbit coupling lay 0 to 1.1 eV above the measured optical gap."}, "notes": ["HSE06's band edges were sought on its k-mesh, at points where the ground state's bands lie at or near their edges, and where its own levels pointed to a narrower gap. So a place that symmetry doesn't fix is usually taken from those bands, and is only rough.", "The change that spin–orbit coupling makes to the gap is from HSE06 made self-consistent with it.", "Coordinates of k are in the reciprocal axes of the conventional cell.", "The remaining notes are on the crystal's structure and ground state.", "Few compounds of Pa have been made, so a missing competing phase is likelier than usual."], "values": {"band_gap_eV": 3.02, "gap_type": "indirect, but nearly direct", "valence_top_at": "near k = (0.22, 0.5, −0.11)", "conduction_bottom_at": "zone-boundary point k = (0.5, 0.5, 0)", "least_direct_gap_eV": 3.03, "least_direct_gap_at": "near k = (0.22, 0.5, −0.11)", "band_gap_with_spin_orbit_eV": 2.82, "least_direct_gap_with_spin_orbit_eV": 2.83}, "structure": {"cell": {"a": 12.16, "b": 5.299, "c": 7.405, "beta": 110.03}, "sites": [["Li", "2a", 0, 0, 0], ["Li", "4i", 0.3034, 0, 0.1745], ["Li", "4i", 0.3094, 0, 0.6341], ["Pa", "2c", 0, 0, 0.5], ["S", "2d", 0, 0.5, 0.5], ["S", "4i", 0.1512, 0, 0.3187], ["S", "4i", 0.1695, 0, 0.8292]], "relaxed_in": "r²SCAN", "starting_structure": "a calculated one from the Open Quantum Materials Database"}, "ground_state": {"method": "r²SCAN", "program": "dft", "energy_above_hull_meV_per_atom": 33, "band_gap_eV": 2.1, "band_gap_with_spin_orbit_eV": 1.92, "magnetic_order": "none"}, "notes_on_the_results": {"notes": ["At their nearest, the two edges' k-points lie 0.21 Å⁻¹ apart."]}, "run_times": {"this_property": ["HSE06 single point with band energies, 2 runs (11 atoms): 52 s (36 k-points, bands at 7 k-points) and 61 s (30 k-points, bands at 3 k-points) on 16 vCPUs (Intel Xeon).", "HSE06+SOC single point with band energies (11 atoms, 30 k-points, bands at 3 k-points): 4.7 min on 16 vCPUs (Intel Xeon).", "Together these used 1.8 vCPU-hours."]}}